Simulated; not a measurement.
{"formula": "CaAg2GaF8", "space_group": "P2/m", "property": "lattice thermal conductivity", "of": {"temperature_K": 600}, "method": {"name": "the phonons' Boltzmann equation by relaxation times, with three-phonon and isotope scattering but none by spins, and wave-like tunnelling between branches, on forces from r²SCAN", "program": "The DFT code and phono3py 4.13, with our own scripts for the force constants", "known_error": "In our tests near 300 K, some in PBEsol, crystals that were too anharmonic for this method or had imaginary modes came out at 0.3 to 4 times the measured value."}, "notes": ["The crystal is taken as perfectly ordered, and any mixing of its elements on one kind of site, as in a solid solution, would usually lower the conductivity, and greatly if their masses differ widely.", "The forces are those of the ferromagnetic state that was calculated, at 0 K. Heat that the spins carry is left out, and so is their scattering of phonons. That scattering would lower the lattice's part, above all where the spins are disordered. In our test at 300 K, MnF₂, MnO and MnTe, and NiO and Fe₂O₃ with a U, came out at 0.7 to 1.4 times their measured conductivities, but Cr₂O₃ at 3.4 times.", "An element's sites are numbered in the order in which the structure lists them.", "Wavevectors q are in the reciprocal axes of the conventional cell.", "The remaining notes are on the crystal's structure and ground state.", "r²SCAN can choose the wrong magnetic order, or give one to a crystal that really has none."], "caution": "Some of these results are doubtful; see the notes after them.", "values": {"conductivity_W_per_m_K": null}, "structure": {"cell": {"a": 4.952, "b": 6.7, "c": 5.233, "beta": 94.07}, "sites": [["Ag", "2i", 0, 0.2645, 0], ["Ca", "1g", 0.5, 0, 0.5], ["Ga", "1h", 0.5, 0.5, 0.5], ["F", "2m", 0.1347, 0, 0.2265], ["F", "2n", 0.1801, 0.5, 0.2725], ["F", "4o", 0.3631, 0.2888, 0.6954]], "relaxed_in": "r²SCAN", "starting_structure": "a calculated one from the Alexandria database"}, "ground_state": {"method": "r²SCAN", "program": "dft", "energy_above_hull_meV_per_atom": 55, "magnetic_order": "ferromagnetic", "kind_of_order_is_decided_in_this_method": false}, "notes_on_the_results": {"notes": ["The conductivity isn't settled, since the fitted force constants give imaginary phonons, among them one of 28i cm⁻¹ at q = (1/2, 1/2, 0) (in the Brillouin zone of P2/m), with 59% of its kinetic energy on F (44% on F1 and 14% on F3) and 40% on Ca, so the crystal may be unstable at 0 K in this method, though the error from the fit or the k-points can be as large in a soft mode.", "With the imaginary modes simply left out, phono3py gives 1.0 W/(m K) at 600 K, as a mean over directions, with principal values from 0.68 to 1.3. That is by relaxation times and tunnelling, and without four-phonon scattering. It may be far off, and counts as no value. In our test in DFT, five real crystals with modes of up to 110i cm⁻¹ came out at 0.3 to 1.9 times their measured conductivities.", "In its harmonic spectrum, by frozen waves, a mode at Γ or on the zone's boundary is too soft, beside the calculation's noise, to be sure of its frequency or that it's real.", "The remaining notes are on the crystal's structure and ground state.", "The magnetic order is undecided, since the lowest states are too close to rank with confidence.", "Without a U, the gap in r²SCAN of a compound with moments on an open d shell can be several times too narrow."]}, "run_times": {"this_property": ["Drawing of randomly displaced supercells: 2 s on 4 vCPUs (AMD EPYC).", "r²SCAN single point, 122 runs (spin-polarised): from 26 s (48 atoms, 24 k-points) to 1.9 min (60 atoms, 48 k-points) on 16 vCPUs (AMD EPYC), summing to 1.8 h.", "PBEsol+U single point, 4 runs (12 atoms, spin-polarised): from 7 s (36 k-points, light settings) to 12 s (60 k-points) on 4 vCPUs (AMD EPYC), summing to 39 s.", "PBEsol+U single point (12 atoms, 256 k-points, spin-polarised): 11 s on 16 vCPUs (AMD EPYC).", "PBEsol+U search for the lowest filling of the orbitals, 2 runs (12 atoms, spin-polarised, light settings): 7 s (20 k-points) and 7 s (16 k-points) on 4 vCPUs (AMD EPYC).", "PBEsol+U relaxation, 3 runs (12 atoms, spin-polarised): from 8 s (96 k-points, 2 steps) to 22 s (108 k-points, 11 steps) on 16 vCPUs (AMD EPYC), summing to 46 s.", "PBEsol+U single point with band energies, 2 runs (12 atoms, 224 k-points, spin-polarised): 15 s (bands at 72 k-points) and 21 s (bands at 224 k-points) on 16 vCPUs (AMD EPYC).", "PBEsol+U DFPT permittivity and Born charges with their ground state (12 atoms, 224 k-points, further k-points of its own for the field's response, spin-polarised): 92 s on 16 vCPUs (AMD EPYC).", "phono3py, harmonic phonons, after a fit of force constants to given forces (12 atoms, 693 q-points): 58 s on 16 vCPUs (AMD EPYC).", "phono3py, phonon Boltzmann transport by relaxation times with three-phonon scattering, after a fit of force constants to given forces (12 atoms, 693 q-points): 3.5 min on 16 vCPUs (AMD EPYC).", "Together these used 31 vCPU-hours."]}}